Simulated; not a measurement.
{"formula": "La4CoSnBi", "space_group": "Cmcm", "property": "relaxed structure and formation energy", "method": {"name": "r²SCAN", "program": "dft", "known_error": "On alloys and other crystals with few anions or none in our tests, it missed measured formation enthalpies by 0.05 eV per atom and volumes by 1.5% on average. Its competing phases and elements may have used any of our builds. Put on one zero, their energies agreed within 0.13 meV per atom in nine of ten, but about one magnetic run in fifty ended in another state."}, "notes": ["A learned potential took the relaxation's first steps, and DFT finished it. No distortion of lower symmetry was looked for, except any that an order of spins or orbitals brings, so the crystal may be unstable against one.", "The values with spin–orbit coupling rest on a further run, with no atom moved. All the others leave it out.", "The hull is built from a list of measured and predicted phases of these elements, in the same method. Most of those were relaxed by a learned potential and then loosely by DFT, which in a few left the potential's cell as it was.", "In our tests the cohesive energies of 22 transition metals missed by 0.4 eV per atom on average, and a compound carries its elements' errors in proportion.", "Without spin–orbit coupling, which lowers free atoms of Tl, Pb, Bi and Po, the cohesive energy is too high.", "The states at the Fermi level are averaged over about 0.1 eV.", "A label such as La1 counts that element's sites, in the structure's order.", "Our list of phases has no other structure of this formula, so none was compared.", "r²SCAN puts the magnetic metals Cr, Fe and Co too low in energy beside many of their compounds, so one that has been made can seem unstable, most of all where that element is among its competing phases. In our tests, the formation energies of CoSb, Co₂P, Zr₂Co, HfCo₂, FeGe, FeSi and Cr₃Si lay about 0.1 to 0.2 eV per atom above measured ones, but those of Pt's alloys with Cr or Fe (CrPt₃, FePt, FePt₃ and Fe₃Pt) lay about as far below. r²SCAN puts grey tin, the reference for Sn, about 0.1 eV per atom too far below white tin, the metal (against the real difference in Mehl et al., arXiv:2010.07168). So a metal's formation energy can be about 0.1 eV too high for each Sn atom, as our fit to measured intermetallics also finds, with a wide scatter. That changes its energy above the hull only where elemental Sn is a competing phase."], "structure": {"cell": {"a": 7.086, "b": 17.838, "c": 7.092}, "sites": [["La", "4c", 0, 0.0753, 0.25], ["La", "4c", 0, 0.4197, 0.25], ["La", "8d", 0.25, 0.25, 0], ["Co", "4c", 0, 0.2508, 0.25], ["Sn", "4c", 0, 0.8906, 0.25], ["Bi", "4c", 0, 0.6075, 0.25]], "relaxed_in": "r²SCAN", "before_relaxation": {"source": "a calculated one from the Alexandria database", "space_group": "Cmcm", "cell": {"a": 7.133, "b": 17.739, "c": 7.137}, "sites": [["La", "4c", 0, 0.0749, 0.25], ["La", "4c", 0, 0.42, 0.25], ["La", "8d", 0.25, 0.25, 0], ["Co", "4c", 0, 0.2503, 0.25], ["Sn", "4c", 0, 0.8896, 0.25], ["Bi", "4c", 0, 0.608, 0.25]]}}, "values": {"formation_energy_eV_per_atom": -0.712, "energy_above_hull_meV_per_atom": 14, "cohesive_energy_eV_per_atom": 4.43, "band_gap_eV": 0.0, "states_at_fermi_level_per_eV_per_atom": 0.47, "unenhanced_sommerfeld_coefficient_mJ_per_K2_per_mol_of_atoms": 1.12, "density_g_per_cm3": 6.98, "volume_Å3_per_atom": 32.01, "magnetic_order": "none", "formation_energy_with_spin_orbit_eV_per_atom": -0.704, "band_gap_with_spin_orbit_eV": 0.0, "states_at_fermi_level_with_spin_orbit_per_eV_per_atom": 0.49, "dimensions_of_bonding": 3, "is_polar": false, "nearest_neighbours_Å": {"La–Co": 2.51, "La–Sn": 3.29, "La–Bi": 3.35}, "neighbours": {"La1": "1 Co at 3.13 Å, 3 Sn (1 at 3.29 and 2 at 3.60 Å), 2 Bi at 3.59 Å and 4 La at 4.00 Å", "La2": "1 Co at 3.01 Å, 3 Bi (1 at 3.35 and 2 at 3.58 Å), 2 Sn at 3.58 Å and 4 La at 3.93 Å", "La3": "2 Co at 2.51 Å (180° apart), 8 La at 3.54 to 4.00 Å, 2 Sn at 3.55 Å and 2 Bi at 3.57 Å", "Co": "6 La (4 at 2.51, 1 at 3.01 and 1 at 3.13 Å) [octahedron, uneven bonds]", "Sn": "9 La at 3.29 to 3.60 Å", "Bi": "9 La at 3.35 to 3.59 Å"}, "lowest_mixture_of_other_formulas": [{"formula": "La5CoSn2", "space_group": "Pbam", "share_of_atoms": 0.571, "formation_energy_eV_per_atom": -0.593, "structure_is_by_analogy": true}, {"formula": "LaBi", "space_group": "Fm-3m", "share_of_atoms": 0.214, "formation_energy_eV_per_atom": -1.312, "structure_is_from": "the Materials Project"}, {"formula": "La3CoBi", "space_group": "Pnma", "share_of_atoms": 0.179, "formation_energy_eV_per_atom": -0.593, "structure_is_by_analogy": true}, {"formula": "Co", "share_of_atoms": 0.036}], "energy_above_that_mixture_meV_per_atom": 14}, "notes_on_the_results": {"notes": ["The formation energy is relative to double hcp La, ferromagnetic fcc Co (lower in r²SCAN than its usual form), grey Sn and rhombohedral Bi.", "No lower state came from starting with parallel spins."]}, "run_times": {"relaxation_and_ground_state": ["The learned potential PET-OMat, first guess at the structure, which DFT may not use (14 atoms): 12 s on 4 vCPUs (AMD EPYC).", "r²SCAN single point, 2 runs (14 atoms): 32 s (72 k-points, light settings) and 41 s (24 k-points, spin-polarised) on 4 vCPUs (AMD EPYC).", "r²SCAN single point, 3 runs (14 atoms): from 11 s (72 k-points, spin-polarised, light settings) to 18 s (200 k-points) on 16 vCPUs (AMD EPYC), summing to 43 s.", "r²SCAN relaxation (14 atoms, 120 k-points, 5 steps): 22 s on 16 vCPUs (AMD EPYC).", "r²SCAN single point with band energies (14 atoms, 120 k-points, bands at 104 k-points): 30 s on 16 vCPUs (AMD EPYC).", "r²SCAN single point with density of states (14 atoms, 48 k-points, 384-point k-mesh for the density of states): 17 s on 16 vCPUs (AMD EPYC).", "r²SCAN+SOC single point with density of states (14 atoms, 48 k-points, 384-point k-mesh for the density of states): 74 s on 16 vCPUs (AMD EPYC).", "Together these used 55 vCPU-minutes."]}}